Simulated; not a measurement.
{"series": "P on Al's site in AlN, at each charge, as a scatterer of heat", "what_changes": "the charge", "about": "These values are gathered from the members' own records, and the series may have further members that aren't given here. A pair of members is compared in the methods that have both. The methods disagree on it if two put it in opposite orders, each by more than any stated margin, and it's otherwise too close to tell if one is within that margin. Signs are counted likewise. A percentage is null where the mean size is within the margin. Agreement between methods doesn't show that they're right.", "quantities": [{"quantity": "the thermal resistivity that 1e20 defects per cm³ add at 300 K, in m K/kW", "methods_and_checks": ["Each value is from VASP's force constants in that method, our T-matrix for one defect, and phono3py's Boltzmann equation, with our own sum over the three lowest branches. HSE06 and PBEsol take part of their force constants from r²SCAN, so the three aren't independent. Scattering by free carriers is left out, and for dopants that give them the measured added resistivity is typically four times r²SCAN's. For other impurities r²SCAN's is typically off by a factor of 1.6, either way. Both missed our pass mark of 1.5. Defects nearly always lower the conductivity, so the tally of signs says little here."], "members": [{"member": "a charge of +2", "r²SCAN": 0.965, "HSE06": 0.988, "PBEsol": 1.1}, {"member": "a charge of 0", "r²SCAN": 4.54, "HSE06": 4.6, "PBEsol": 5.2}, {"member": "a charge of −2", "note": "In r²SCAN the guest has moved 0.6 Å off the site of the Al that it replaces, so it isn't a plain substitution.", "r²SCAN": 7.86, "HSE06": 7.83, "PBEsol": 9.1}], "agreement": {"all methods": {"on_each_member's_sign": {"agree": 3, "disagree": 0}, "on_each_pair's_order": {"agree": 3, "disagree": 0}}, "HSE06 against r²SCAN": {"on_each_member's_sign": {"agree": 3, "disagree": 0}, "on_each_pair's_order": {"agree": 3, "disagree": 0}, "mean_difference": 0.0177, "mean_absolute_difference_as_percent_of_the_mean_size": 0.8, "mean_absolute_difference_in_changes_between_members_as_percent_of_their_mean_size": 1.3}, "PBEsol against r²SCAN": {"on_each_member's_sign": {"agree": 3, "disagree": 0}, "on_each_pair's_order": {"agree": 3, "disagree": 0}, "mean_difference": 0.678, "mean_absolute_difference_as_percent_of_the_mean_size": 15.2, "mean_absolute_difference_in_changes_between_members_as_percent_of_their_mean_size": 16.0}}}, {"quantity": "the fall in the conductivity, as a mean over directions, at 300 K with 1e20 defects per cm³, in per cent", "methods_and_checks": ["Each value is from VASP's force constants in that method, our T-matrix for one defect, and phono3py's Boltzmann equation, with our own sum over the three lowest branches. HSE06 and PBEsol take part of their force constants from r²SCAN, so the three aren't independent. Scattering by free carriers is left out, and for dopants that give them the measured added resistivity is typically four times r²SCAN's. For other impurities r²SCAN's is typically off by a factor of 1.6, either way. Both missed our pass mark of 1.5. Defects nearly always lower the conductivity, so the tally of signs says little here."], "members": [{"member": "a charge of +2", "r²SCAN": 24.6, "HSE06": 24.8, "PBEsol": 25.3}, {"member": "a charge of 0", "r²SCAN": 60.6, "HSE06": 60.6, "PBEsol": 61.6}, {"member": "a charge of −2", "note": "In r²SCAN the guest has moved 0.6 Å off the site of the Al that it replaces, so it isn't a plain substitution.", "r²SCAN": 72.7, "HSE06": 72.4, "PBEsol": 73.7}], "agreement": {"margin": 1.0, "all methods": {"on_each_member's_sign": {"agree": 3, "disagree": 0}, "on_each_pair's_order": {"agree": 3, "disagree": 0}}, "HSE06 against r²SCAN": {"on_each_member's_sign": {"agree": 3, "disagree": 0}, "on_each_pair's_order": {"agree": 3, "disagree": 0}, "mean_difference": -0.0333, "mean_absolute_difference_as_percent_of_the_mean_size": 0.3, "mean_absolute_difference_in_changes_between_members_as_percent_of_their_mean_size": 1.0}, "PBEsol against r²SCAN": {"on_each_member's_sign": {"agree": 3, "disagree": 0}, "on_each_pair's_order": {"agree": 3, "disagree": 0}, "mean_difference": 0.9, "mean_absolute_difference_as_percent_of_the_mean_size": 1.7, "mean_absolute_difference_in_changes_between_members_as_percent_of_their_mean_size": 0.6}}}, {"quantity": "the guest's mean stiffness against being moved alone, as a change in per cent from that of the atom that it replaces", "methods_and_checks": ["Each value is from VASP's force constants in that method, our T-matrix for one defect, and phono3py's Boltzmann equation, with our own sum over the three lowest branches. HSE06 and PBEsol take part of their force constants from r²SCAN, so the three aren't independent. Scattering by free carriers is left out, and for dopants that give them the measured added resistivity is typically four times r²SCAN's. For other impurities r²SCAN's is typically off by a factor of 1.6, either way. Both missed our pass mark of 1.5."], "members": [{"member": "a charge of +2", "r²SCAN": 78.0, "HSE06": 87.0, "PBEsol": 81.0}, {"member": "a charge of 0", "r²SCAN": -7.0, "HSE06": 1.0, "PBEsol": -7.0}, {"member": "a charge of −2", "note": "In r²SCAN the guest has moved 0.6 Å off the site of the Al that it replaces, so it isn't a plain substitution.", "r²SCAN": -34.0, "HSE06": -30.0, "PBEsol": -35.0}], "agreement": {"margin": 2.0, "all methods": {"on_each_member's_sign": {"agree": 2, "disagree": 0, "too_close_to_tell": 1}, "on_each_pair's_order": {"agree": 3, "disagree": 0}}, "HSE06 against r²SCAN": {"on_each_member's_sign": {"agree": 2, "disagree": 0, "too_close_to_tell": 1}, "on_each_pair's_order": {"agree": 3, "disagree": 0}, "mean_difference": 7.0, "mean_absolute_difference_as_percent_of_the_mean_size": 17.6, "mean_absolute_difference_in_changes_between_members_as_percent_of_their_mean_size": 4.5}, "PBEsol against r²SCAN": {"on_each_member's_sign": {"agree": 3, "disagree": 0}, "on_each_pair's_order": {"agree": 3, "disagree": 0}, "mean_difference": 0.667, "mean_absolute_difference_as_percent_of_the_mean_size": 3.4, "mean_absolute_difference_in_changes_between_members_as_percent_of_their_mean_size": 3.6}}}]}